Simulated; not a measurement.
{"formula": "NiAl2S4", "space_group": "R-3m", "property": "refractive index and optical absorption", "method": {"name": "r²SCAN+rVV10 by independent particles, moved to HSE06's gap, without excitons, local fields, phonons or spin–orbit coupling", "program": "dft", "known_error": "We have no test on magnets, and in our tests on 54 other crystals with direct gaps over 1.2 eV, it missed the refractive index measured below the gap by 3% on average."}, "notes": ["In a magnet one shift for all transitions is crude, and those within an ion's own shell, which colour many such crystals, are missing. Its magnetic order, with its orbitals, has less symmetry than the given structure, and so adds to any difference between polarisations. Domains, or warmth, would average that part out. Local fields would lower the index and the absorption most for light polarised perpendicular to its layers. In our tests on four layered semiconductors, that index less the one within the layers was 0.2 to 0.6 too high, so a large birefringence may be half the real one, and a small one many times too small or of the wrong sign.", "HSE06 can open a false gap in a magnetic chalcogenide, pnictide or intermetallic compound of V, Cr, Fe, Co or Ni that is really a metal, or make a real gap far too wide: in one of our tests three times the measured one.", "The onsets share the error of HSE06's gap. In our tests on 44 magnetic insulators of 3d metals, HSE06 missed the measured gap, mostly an edge of absorption, by 0.7 eV on average, and was usually too wide.", "The remaining notes are on the crystal's structure and ground state.", "Without a U, the gap in r²SCAN+rVV10 of a compound with moments on an open d shell can be several times too narrow.", "r²SCAN+rVV10 can choose the wrong magnetic order, or give one to a crystal that really has none."], "caution": "Some of these results are doubtful; see the notes after them.", "structure": {"cell": {"a": 3.598, "c": 36.116}, "sites": [["Ni", "3a", 0, 0, 0], ["Al", "6c", 0, 0, 0.2394], ["S", "6c", 0, 0, 0.1215], ["S", "6c", 0, 0, 0.2996]], "relaxed_in": "r²SCAN+rVV10", "starting_structure": "a calculated one from the Alexandria database"}, "values": {"refractive_index_at_long_wavelengths": 2.4, "electronic_permittivity": 5.75, "refractive_index_at_589_nm": 2.58, "refractive_index_at_589_nm_by_polarisation": {"across c": 2.6, "along c": 2.52}, "birefringence_at_long_wavelengths": 0.044, "birefringence_at_589_nm": 0.122, "abbe_number": null, "onset_of_direct_absorption_at_1_per_μm_eV": 2.51, "onset_above_band_gap_eV": 0.34, "onset_of_direct_absorption_at_10_per_μm_eV": 2.84, "direct_absorption_at_589_nm_per_μm": 0, "efficiency_of_an_ideal_solar_cell_0.5_μm_thick_by_direct_absorption_percent": 12.2}, "ground_state": {"method": "r²SCAN+rVV10", "program": "dft", "energy_above_hull_meV_per_atom": 14, "magnetic_order": "antiferromagnetic"}, "notes_on_the_results": {"notes": ["Every transition is moved up by 0.90 eV, which makes the least direct gap 2.18 eV, as in HSE06. That is also its band gap, to within 0.02 eV.", "The transition across r²SCAN+rVV10's least direct gap is weak: its Kane energy 2|p|²/m is 0.02 eV, as a mean over polarisations (0.02 across c and 0.00 along c). The first transition at that point whose mean Kane energy is 1 eV or more lies 1.27 eV higher.", "Direct absorption that is under 1 per μm, but can still matter in a thick piece, begins at the least direct gap of 2.18 eV.", "Some polarisation reaches 1 per μm at 2.34 eV, and at 2.85 eV all of them do, a spread of 0.51 eV. By axis, it is first reached at 2.36 eV across c and 2.84 eV along c. In between, the strongest absorption falls back to 1.8 per μm, at 2.48 eV.", "Up to 9 eV, the mean ε₂, smoothed by 0.1 eV, has peaks of 2.8 at 2.9 eV, 2.8 at 3.6 eV, 3.9 at 4.9 eV and 11 at 7.5 eV.", "The mean index rises by 0.2272 from 656 to 486 nm, for an Abbe number of 6.9, which doesn't count, since the crystal absorbs at or near those wavelengths.", "Sunlight (AM1.5G) offers 11.1 mA/cm² above the band gap of 2.17 eV, of which a film 500 nm thick on a mirror, with no reflection at its front, absorbs 7.1. With only the radiative loss of a perfect absorber with that gap, a film's efficiency would be 12.2%.", "The order of its spins splits polarisations that the given structure makes alike, so the spread of the onsets is unsure, and the birefringence may owe something to that order.", "The remaining notes are on the crystal's structure and ground state.", "A non-collinear magnetic order, of which none was calculated, is likely to be lower.", "In its magnetic order, a distortion shifts atoms by up to 0.01 Å, which is averaged out in the structure that is given."]}, "run_times": {"this_property": ["HSE06 single point with band energies (28 atoms, 20 k-points, bands at 4 k-points, spin-polarised): 1.8 min on 32 vCPUs (Intel Xeon).", "r²SCAN+rVV10 single point with independent-particle optics (28 atoms, 80 k-points, 221 bands, k·p interpolation between the k-points, spin-polarised): 2.2 min on 16 vCPUs (Intel Xeon).", "r²SCAN+rVV10 single point with independent-particle optics (28 atoms, 80 k-points, 1 k-point for the optics, 59 empty bands, spin-polarised): 68 s on 16 vCPUs (Intel Xeon).", "Together these used 1.8 vCPU-hours."]}}